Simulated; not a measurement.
{"formula": "SrMnPtO6", "space_group": "P312", "property": "refractive index and optical absorption", "method": {"name": "r²SCAN by independent particles, moved to HSE06's gap, without excitons, local fields, phonons or spin–orbit coupling", "program": "dft", "known_error": "In our test on PbTe, whose gap spin–orbit coupling nearly closes, this method falsely made it a solar cell of 28% efficiency."}, "notes": ["Spin–orbit coupling, which is left out, may change the gap and this spectrum.", "The onsets share the error of HSE06's gap. In our tests on 44 magnetic insulators of 3d metals, HSE06 missed the measured gap, mostly an edge of absorption, by 0.7 eV on average, and was usually too wide.", "The remaining notes are on the crystal's structure and ground state.", "With spin–orbit coupling a gap in r²SCAN is usually too narrow, so it needn't be nearer the real one than the gap without.", "The magnetic orders were compared without spin–orbit coupling, which is strong on Pt, and can change which is lowest.", "r²SCAN can choose the wrong magnetic order, or give one to a crystal that really has none."], "caution": "Some of these results are doubtful; see the notes after them.", "structure": {"cell": {"a": 5.086, "c": 5.348}, "sites": [["Sr", "1a", 0, 0, 0], ["Mn", "1d", "1/3", "2/3", 0.5], ["Pt", "1f", "2/3", "1/3", 0.5], ["O", "6l", 0.0113, 0.3863, 0.6979]], "relaxed_in": "r²SCAN", "starting_structure": "a calculated one from the Alexandria database"}, "values": {"refractive_index_at_long_wavelengths": 2.93, "electronic_permittivity": 8.7, "refractive_index_at_589_nm": 1.1, "refractive_index_at_589_nm_by_polarisation": {"across c": 0.5, "along c": 2.3}, "birefringence_at_long_wavelengths": 0.713, "birefringence_at_589_nm": 1.798, "abbe_number": null, "onset_of_direct_absorption_at_1_per_μm_eV": 1.26, "onset_above_band_gap_eV": 0.13, "onset_of_direct_absorption_at_10_per_μm_eV": 1.29, "direct_absorption_at_589_nm_per_μm": 37, "efficiency_of_an_ideal_solar_cell_0.5_μm_thick_by_direct_absorption_percent": 28.4}, "ground_state": {"method": "r²SCAN", "program": "dft", "energy_above_hull_meV_per_atom": 74, "magnetic_order": "antiferromagnetic"}, "notes_on_the_results": {"notes": ["Spin–orbit coupling takes much of r²SCAN's gap, so this spectrum, which lacks it, may be far from the real one.", "Every transition is moved up by 0.87 eV, which makes the least direct gap 1.26 eV, as in HSE06. The band gap in HSE06 is 1.13 eV, and without phonons nothing is absorbed between the two.", "The transition across r²SCAN's least direct gap is weak: its Kane energy 2|p|²/m is 0.03 eV, as a mean over polarisations (0.05 across c and 0.00 along c). No transition at that point up to 3.0 eV higher has a mean Kane energy of 1 eV. But absorption is strong just above that gap, so the transition across the least direct gap doesn't describe the edge.", "The polarisations' onsets lie close together: their spread, from where one reaches 1 per μm to where all do, is 0.08 eV.", "Up to 8 eV, the mean ε₂, smoothed, has 6 peaks, of which the lowest in energy and the most prominent are 16 at 1.8 eV, 4.4 at 3.8 eV, 9.0 at 6.5 eV and 6.5 at 7.3 eV.", "Light of 589 nm lies above the direct gap, so the index there is the real part of a complex one, which we haven't tested and which can change fast with the wavelength. The mean index doesn't rise from 656 nm to 486, where it is 2.22 and 2.18, so it has no Abbe number.", "The mean indices, the absorption, its onsets and the efficiency are from n and k averaged over the three principal polarisations, whose permittivities are the eigenvalues of the complex tensor. The electronic permittivity is the mean of those eigenvalues in the static limit, and so needn't be the mean index squared. At 589 nm the three polarisations have indices of 0.50, 0.50 and 2.30, and coefficients 4πk/λ of 48, 48 and 13 per μm. Where the polarisations differ much, a real film or powder can be far from their mean, depending on its grains' size and orientation. For the first and second polarisations, ε₁ is negative, and a flat face would reflect 73% of the light, so the coefficient says how fast light dies away inside the crystal, and not how much of a beam is absorbed. Strong transitions at lower photon energies push at least one polarisation's ε₁ near or below zero there. Local fields and those transitions' lifetimes would move and weaken that resonance, so the values at this wavelength are only rough.", "Sunlight (AM1.5G) offers 43.3 mA/cm² above the band gap of 1.13 eV, of which a film 500 nm thick on a mirror, with no reflection at its front, absorbs 36.9 by direct transitions. With only the radiative loss of a perfect absorber with that gap, a film's efficiency would be 28.4%. That is as uncertain as the absorption near the edge.", "The shift exceeds the gap that it corrects, so the strength of the absorption near the edge is uncertain. Where that absorption is strong, the index is uncertain too, even at long wavelengths. In a magnet one shift for all transitions is crude, and those within an ion's own shell, which colour many such crystals, are missing. If p, d or f levels of Pt form a band edge, spin–orbit coupling mixes them, which can brighten a weak or forbidden transition, though not one that parity forbids.", "HSE06 can hold up moments and open a false gap in a compound of a 4d or 5d metal that is really a metal, as many ruthenates and molybdates are.", "The remaining notes are on the crystal's structure and ground state.", "Against the structure on which the magnetic orders were first compared, the lowest one's relaxation strains the crystal by up to 1.9% and shifts atoms by up to 0.08 Å.", "Without a U, the gap in r²SCAN of a compound with moments on an open d shell can be several times too narrow."]}, "run_times": {"this_property": ["HSE06 single point with band energies (18 atoms, 32 k-points, bands at 1 k-point, spin-polarised): 72 s on 16 vCPUs (AMD EPYC).", "r²SCAN single point with independent-particle optics, 2 runs (18 atoms, 500 k-points, spin-polarised): 42 s (1 k-point for the optics, 51 empty bands) and 13 min (83 empty bands) on 16 vCPUs (AMD EPYC).", "Together these used 4.0 vCPU-hours."]}}